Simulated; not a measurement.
{"formula": "Th2Ni17", "space_group": "P6_3/mmc", "property": "Bader charges", "method": {"name": "r²SCAN, with Bader's analysis of the density", "program": "our DFT code", "known_error": "In our tests on over 100 crystals, our DFT code's and VASP's mean charges of an element differed by 0.01 e in the median, and by about 0.3 e at most, in perchlorates, where our DFT code's match a calculation with all the electrons."}, "notes": ["Sites are numbered by element in the order of the structure's list, and are given only where an element's atoms differ by 0.05 e or more.", "A Bader charge is not an oxidation state: in a salt it's usually smaller, and in an alloy it also counts how the atoms share the space.", "Our own script averages the atoms' charges, and gives any maximum of the density on a bond between two like atoms of a non-metal or metalloid to those atoms.", "Electrons between the atoms, as in an electride, count as an atom's unless the density has a maximum there.", "The values leave out spin–orbit coupling.", "The remaining notes are on the crystal's structure and ground state.", "r²SCAN can give a metal moments that are too large, or that the real one lacks, and can choose the wrong order."], "values": {"mean_charges_e": {"Th": 1.79, "Ni": -0.21}, "charges_of_unlike_sites_e": {"Ni1": -0.07, "Ni2": -0.2, "Ni3": -0.21, "Ni4": -0.27}, "mean_basin_volumes_Å3": {"Th": 19.5, "Ni": 11.7}}, "structure": {"cell": {"a": 8.296, "c": 7.989}, "sites": [["Th", "2b", 0, 0, 0.25], ["Th", "2c", "1/3", "2/3", 0.25], ["Ni", "4f", "1/3", "2/3", 0.6028], ["Ni", "6g", 0.5, 0, 0], ["Ni", "12j", 0.375, 0.0466, 0.25], ["Ni", "12k", 0.1658, 0.3316, 0.0193]], "relaxed_in": "r²SCAN", "starting_structure": "a calculated one from the Materials Project"}, "ground_state": {"method": "r²SCAN", "program": "our DFT code", "energy_above_hull_meV_per_atom": 20, "magnetic_order": "ferromagnetic"}, "run_times": {"this_property": ["Our DFT code, r²SCAN single point with Bader charges (38 atoms, 288 k-points, spin-polarised): 5.6 min on 16 vCPUs (Intel Xeon)."]}}